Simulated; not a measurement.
{"formula": "Ca(BH4)2", "space_group": "Fddd", "property": "lattice thermal conductivity", "of": {"temperature_K": 300}, "method": {"name": "the phonons' Boltzmann equation by relaxation times, with three-phonon and isotope scattering, and wave-like tunnelling between branches, on forces from r²SCAN", "program": "The DFT code and phono3py 4.13, with our own scripts for the force constants", "known_error": "In our tests near 300 K, some in PBEsol, crystals that were too anharmonic for this method or had imaginary modes came out at 0.3 to 4 times the measured value."}, "notes": ["The crystal is taken as perfectly ordered, and any mixing of its elements on one kind of site, as in a solid solution, would usually lower the conductivity, and greatly if their masses differ widely.", "Hydrogen's zero-point motion is large, and its effect on the force constants is left out. An element's sites are numbered in the order in which the structure lists them.", "Wavevectors q are in the reciprocal axes of the conventional cell.", "The remaining notes are on the crystal's structure and ground state.", "The gap in r²SCAN is typically 20 to 30% too narrow, by our tests."], "caution": "Some of these results are doubtful; see the notes after them.", "structure": {"origin_choice": 2, "cell": {"a": 7.356, "b": 8.741, "c": 12.969}, "sites": [["Ca", "8a", 0.125, 0.125, 0.125], ["B", "16g", 0.125, 0.125, 0.3487], ["H", "32h", 0.0118, 0.3779, 0.5449], ["H", "32h", 0.1109, 0.0125, 0.4031]], "relaxed_in": "r²SCAN", "starting_structure": "a calculated one from the Materials Project"}, "values": {"conductivity_W_per_m_K": null}, "ground_state": {"method": "r²SCAN", "program": "dft", "energy_above_hull_meV_per_atom": 0, "magnetic_order": "none"}, "notes_on_the_results": {"notes": ["The conductivity isn't settled, since the fitted force constants give imaginary phonons, among them one of 47i cm⁻¹ at the zone-boundary point q = (0, 1, 0) (in the Brillouin zone of Fddd), with 55% of its kinetic energy on B and 43% on H (40% on H2), so the crystal is probably unstable at 0 K in this method.", "With the imaginary modes simply left out, phono3py gives 2.0 W/(m K) at 300 K, as a mean over directions, with principal values from 1.2 to 3.3. That is by relaxation times and tunnelling, and without four-phonon scattering. It may be far off, and counts as no value. In our test in DFT, five real crystals with modes of up to 110i cm⁻¹ came out at 0.3 to 1.9 times their measured conductivities.", "Its harmonic spectrum, by frozen waves, leaves it unsettled whether any mode is imaginary. The lowest came out at 46i cm⁻¹ at the zone-boundary point q = (0, 1, 0)."]}, "run_times": {"this_property": ["Drawing of randomly displaced supercells: 3 s on 4 vCPUs (Intel Xeon).", "r²SCAN single point, 68 runs: from 6 s (66 atoms, 12 k-points) to 17 s (110 atoms, 9 k-points) on 16 vCPUs (AMD EPYC), summing to 12 min.", "r²SCAN DFPT permittivity and Born charges with their ground state (22 atoms, 45 k-points, further k-points of its own for the field's response): 10 s on 16 vCPUs (AMD EPYC).", "phono3py, harmonic phonons, after a fit of force constants to given forces (22 atoms, 300 q-points): 1.8 min on 16 vCPUs (AMD EPYC).", "phono3py, phonon Boltzmann transport by relaxation times with three-phonon scattering, after a fit of force constants to given forces (22 atoms, 300 q-points): 3.0 min on 16 vCPUs (AMD EPYC).", "Together these used 4.5 vCPU-hours."]}}